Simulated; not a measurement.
{"property": "hyperfine couplings of a paramagnetic defect, as ESR and ENDOR would see them", "host": "α-Al₂O₃", "formula": "Al2O3", "defect": "an interstitial Rh", "symbol": "Rh_i", "charge": 0, "spin_S": "1/2", "method": "Every coupling is calculated by DFT, and not measured, in the plane-wave PAW program VASP 6.6.1 (a patched build), with the tensors as in Szász, Hornos, Marsman and Gali (Phys. Rev. B 88, 075202). Each is under its method's name: the screened hybrid HSE06; DD-PBE0, an unscreened hybrid with a share of 1/ε∞ = 0.322 of exact exchange (with ε∞ from r²SCAN in our DFT code); the meta-GGA r²SCAN; or the GGA PBEsol. With less exact exchange a trapped carrier tends to spread further. The cell has 190 sites, on r²SCAN's lattice from our DFT code, with the Γ point alone, a cutoff of 400 eV and the PAW files Al_GW, O and Rh_sv_GW. The starting structure and the spin came from an earlier search over sites, shapes and spins, in r²SCAN and HSE06 in our DFT code. HSE06 relaxed it at that spin, aiming at forces under 0.05 eV/Å. Each method was then made self-consistent at that one structure and spin, from HSE06's orbitals. The contact term includes VASP's perturbative term for the core's polarisation at O and Rh, which VASP finds with a GGA's potential in every method. It leaves out the frozen core's polarisation at Al. The calculation is scalar-relativistic, with no spin–orbit coupling, and so has no g shift and no orbital term. It has no vibrations either. Nuclear spins, moments and abundances are from EasySpin's table, after Stone (IAEA INDC(NDS)-0658 and 0650).", "lab_check": "For transition-metal guests' own nuclei, the method missed its check against 28 measured couplings: HSE06's median error in a coupling's size was 39%, with 8 within 30%. DD-PBE0's was 39%, r²SCAN's 51% and PBEsol's 48%. Even the 16 d³ and d⁵ ions of V to Fe, which have little orbital moment, were all too small in size in HSE06, by 30 to 57%. The 5 d⁷ and d⁸ ions of Co, Ni and Cu, whose orbital term is left out, were all too large, by 15 to 216%. For nuclei other than transition-metal guests' own, the method passed its check against 73 measured couplings of 45 centres: HSE06's median error in a coupling's size was 7%, with 65 within 30%. DD-PBE0's was 7%, r²SCAN's 10% and PBEsol's 19%. HSE06's median error in 16 measured quadrupole couplings' sizes was 8%, and 58 of 71 centres had the point group of their source's model. Signs weren't checked, and many of the measured values were read from abstracts or from others' tables. Another 8 measured centres have no finished calculation.", "known_error": "In tests in HSE06 on a few centres, the largest coupling of the atom with the most spin changed by up to 7% in a cell twice as large (5 centres, in SiC, AlN, Si₃N₄ and HfO₂), by up to 3% with a higher cutoff and finer grids (9 centres), and by under 1% when relaxed further (10). In the first two of those tests, weaker couplings changed by up to 11% and 6%. All of those were at the Γ point. For five more centres in smaller cells of InGaZnO₄, In₂O₃ and ZnO, three of them at a mean-value point, the higher cutoff and finer grids changed none by over 4%. In narrower gaps the spin reaches further, and the errors are larger: for Se⁺ in Si, in PBEsol, 512 sites on a mesh changed the nearest Si's coupling by about 20%, and a weaker one by over a factor of two. Each PAW file was tested on a few small radicals or free ions, against all-electron X2C in PySCF in the same functional, with the coupling's operator by our own code. Each isotope below has VASP's error in a for the worst test with s-like spin, and for the worst with pure p or d spin, whose a comes from polarisation alone, where there was such a test. Those errors are percentages of the all-electron HSE06 value, and a positive one lies on the side away from zero. With p or d spin, much of r²SCAN's and PBEsol's difference from HSE06 in a is this error in the core's treatment, so b and the atoms' spins compare the functionals more fairly. The field gradients weren't tested in that way. Quadrupole couplings of B, Zn, Ga, Ge and In may be somewhat off. Searching 47 defects again, with three times the random moves, found a state that was over 0.1 eV lower at 5 of their 154 stable charges (3%), all in oxides.", "definitions": "Couplings are for H = S·A·I, with the state's whole spin S, and include the sign of the isotope's magnetic moment. The isotropic part a is the contact term. The axial part b is half of the dipolar principal value of largest size, so an axial tensor has a + 2b along its axis and a − b across it. At g = 2, 28.0 MHz splits a line by 1 mT. Vzz is the electric field gradient's principal value of largest size, and η is |Vxx − Vyy|/|Vzz|. In the methods other than HSE06, b and Vzz are from the principal values whose axes lie nearest to HSE06's. An atom's spin is the net spin, in electrons, of all the space that is nearer to it than to any other atom, so a vacancy's is shared among its neighbours. The parts by angular momentum are those within its PAW sphere, which misses much of a diffuse orbital and can take in some of a neighbour's. Places are in Å from the defect's middle. They and the axes are in the Cartesian frame of the primitive cell below. A small v is a vacancy.", "notes": ["Spin lies in the d shell of Rh. Except in high-spin d⁵ and octahedral d³, the missing orbital term can change its couplings by up to a factor of three, or even their sign.", "The quadrupole coupling of Al may be somewhat too small, through its PAW file."], "structure_in_HSE06": {"in_words": "One Rh lies between the sites, with 6 O at 2.03 to 2.55 Å and 4 Al at 2.16 to 2.58 Å. Of the host's other atoms, these have drawn apart: Al–O from 1.86 to 2.42 Å.", "atoms_as_element_x_y_z_spin": ["Rh 0.00 0.00 0.00 0.81", "O 0.47 -1.68 1.04 0.05", "O 0.54 1.75 1.03 0.06", "Al -0.64 0.21 2.05 -0.02", "O 1.39 0.29 -1.67 0.00", "O -1.37 -1.30 -1.25 0.06", "Al -0.41 0.21 -2.29 0.00", "O -1.19 1.68 -1.26 0.05", "Al 2.04 -1.30 0.14 -0.01", "O -2.31 0.30 1.03 -0.01", "Al 2.00 1.56 -0.46 0.00"]}, "spin_on_all_atoms_by_element": {"HSE06": {"Al": -0.02, "O": 0.21, "Rh": 0.81}, "DD-PBE0": {"Al": -0.03, "O": 0.2, "Rh": 0.82}, "r²SCAN": {"Al": -0.03, "O": 0.23, "Rh": 0.8}, "PBEsol": {"Al": -0.01, "O": 0.27, "Rh": 0.74}}, "isotopes": {"¹⁰³Rh": {"I": "1/2", "γ/2π_MHz/T": -1.348, "natural_abundance_percent": 100.0, "tests_on_radicals": {"with pure d spin": {"all_electron_a_in_HSE06_MHz": 95.3, "VASP's_error_percent": {"HSE06": 2, "r²SCAN": 7, "PBEsol": 1}}}}, "¹⁷O": {"I": "5/2", "γ/2π_MHz/T": -5.774, "Q_barn": -0.0256, "natural_abundance_percent": 0.038, "tests_on_radicals": {"with s-like spin": {"all_electron_a_in_HSE06_MHz": -275, "VASP's_error_percent": {"HSE06": 3, "r²SCAN": 15, "PBEsol": 6}}, "with pure p spin": {"all_electron_a_in_HSE06_MHz": -58.8, "VASP's_error_percent": {"HSE06": 5, "r²SCAN": 69, "PBEsol": 19}}, "VASP's_error_in_b_in_HSE06_percent": 2}}, "²⁷Al": {"I": "5/2", "γ/2π_MHz/T": 11.103, "Q_barn": 0.1466, "natural_abundance_percent": 100.0, "tests_on_radicals": {"with s-like spin": {"all_electron_a_in_HSE06_MHz": 640, "VASP's_error_percent": {"HSE06": -1, "r²SCAN": -5, "PBEsol": 0}}, "with pure p spin": {"all_electron_a_in_HSE06_MHz": -118, "VASP's_error_percent": {"HSE06": 4, "r²SCAN": 11, "PBEsol": -4}}, "VASP's_error_in_b_in_HSE06_percent": 0}}}, "about_the_shells": "No symmetry was imposed on the runs. The approximate point group has those of the crystal's operations that keep the nearby atoms within 0.07 Å (0.2 Å in a flexible network, if its bonds match), and the main spins and their couplings within 15%, in HSE06 or on a mesh if one was run. Spins and tensors are averaged over it, since the supercell and its k-point often have less symmetry than the defect. Where they split like nuclei by more than that, the group found is too low. A shell is the nuclei of one element that lie about as far from the defect's middle and whose principal values match within about 5% of the largest, by symmetry or by chance. Its values are their mean, and its place, neighbours and axis are those of one of them. Only the defect's own atoms, those with the most spin and the most strongly coupled are given, and none that lies nearly as close to the defect's image in the next cell. The values are for one frozen structure, whose spin can be gathered on fewer atoms than ESR finds. A real centre that hops or tunnels between like distortions shows their average, and one on another of the host's sites may differ.", "approximate_point_group": "C1", "shells": [{"nucleus": "¹⁰³Rh", "count": 1, "role": "the defect's own and the one with the most spin in HSE06", "place_Å": "0.00 0.00 0.00", "neighbours": "5 O at 2.03 to 2.41 Å and 1 Al at 2.16 Å", "spin_on_each_atom": {"HSE06": 0.81, "DD-PBE0": 0.825, "r²SCAN": 0.801, "PBEsol": 0.739}, "spin_in_its_sphere_in_HSE06": {"s": -0.003, "p": 0.004, "d": 0.798}, "isotropic_a_MHz": {"HSE06": 102, "DD-PBE0": 114, "r²SCAN": 126, "PBEsol": 62.1}, "core's_part_of_a_in_HSE06_MHz": 16.1, "axial_b_MHz": {"HSE06": 25.3, "DD-PBE0": 25.4, "r²SCAN": 23.6, "PBEsol": 24.6}, "principal_values_in_HSE06_MHz": [153, 84.0, 70.3], "axis_of_b_in_HSE06": "0.81 -0.09 -0.58"}, {"nucleus": "¹⁷O", "count": 1, "place_Å": "-1.37 -1.30 -1.25", "from_the_nearest_atom_with_the_most_spin_Å": 2.26, "neighbours": "4 Al at 1.91 to 2.06 Å and 1 Rh at 2.26 Å", "spin_on_each_atom": {"HSE06": 0.058, "DD-PBE0": 0.056, "r²SCAN": 0.061, "PBEsol": 0.067}, "spin_in_its_sphere_in_HSE06": {"s": 0.007, "p": 0.04}, "isotropic_a_MHz": {"HSE06": -58.3, "DD-PBE0": -58.2, "r²SCAN": -62.4, "PBEsol": -59.9}, "core's_part_of_a_in_HSE06_MHz": 6.3, "axial_b_MHz": {"HSE06": -9.09, "DD-PBE0": -8.87, "r²SCAN": -9.66, "PBEsol": -10.2}, "principal_values_in_HSE06_MHz": [-76.5, -49.3, -49.2], "axis_of_b_in_HSE06": "0.69 0.48 0.54", "quadrupole_coupling_eQVzz/h_MHz": {"HSE06": 2.14, "DD-PBE0": 2.14, "r²SCAN": 2.09, "PBEsol": 2.09}, "η_in_HSE06": 0.61}, {"nucleus": "²⁷Al", "count": 1, "place_Å": "-0.64 0.21 2.05", "from_the_nearest_atom_with_the_most_spin_Å": 2.16, "neighbours": "5 O at 1.78 to 2.20 Å and 1 Rh at 2.16 Å", "spin_on_each_atom": {"HSE06": -0.021, "DD-PBE0": -0.023, "r²SCAN": -0.024, "PBEsol": -0.014}, "spin_in_its_sphere_in_HSE06": {"s": -0.007, "p": -0.007, "d": -0.002}, "isotropic_a_MHz": {"HSE06": -69.7, "DD-PBE0": -75.0, "r²SCAN": -79.8, "PBEsol": -49.9}, "axial_b_MHz": {"HSE06": -1.2, "DD-PBE0": -1.43, "r²SCAN": -1.71, "PBEsol": -0.47}, "principal_values_in_HSE06_MHz": [-72.1, -68.5, -68.5], "axis_of_b_in_HSE06": "-0.22 0.38 0.90", "quadrupole_coupling_eQVzz/h_MHz": {"HSE06": -16.0, "DD-PBE0": -16.0, "r²SCAN": -16.2, "PBEsol": -16.1}, "η_in_HSE06": 0.1}, {"nucleus": "¹⁷O", "count": 1, "place_Å": "-1.19 1.68 -1.26", "from_the_nearest_atom_with_the_most_spin_Å": 2.41, "neighbours": "4 Al at 1.89 to 2.01 Å and 1 Rh at 2.41 Å", "spin_on_each_atom": {"HSE06": 0.048, "DD-PBE0": 0.046, "r²SCAN": 0.05, "PBEsol": 0.054}, "spin_in_its_sphere_in_HSE06": {"s": 0.005, "p": 0.033}, "isotropic_a_MHz": {"HSE06": -43.3, "DD-PBE0": -43.4, "r²SCAN": -46.3, "PBEsol": -43.4}, "core's_part_of_a_in_HSE06_MHz": 5.32, "axial_b_MHz": {"HSE06": -7.49, "DD-PBE0": -7.36, "r²SCAN": -7.87, "PBEsol": -8.15}, "principal_values_in_HSE06_MHz": [-58.2, -35.8, -35.7], "axis_of_b_in_HSE06": "-0.58 0.64 -0.51", "quadrupole_coupling_eQVzz/h_MHz": {"HSE06": -1.57, "DD-PBE0": -1.6, "r²SCAN": -1.51, "PBEsol": -1.36}, "η_in_HSE06": 0.97}, {"nucleus": "¹⁷O", "count": 1, "place_Å": "0.54 1.75 1.03", "from_the_nearest_atom_with_the_most_spin_Å": 2.1, "neighbours": "4 Al at 1.82 to 2.20 Å and 1 Rh at 2.10 Å", "spin_on_each_atom": {"HSE06": 0.06, "DD-PBE0": 0.058, "r²SCAN": 0.065, "PBEsol": 0.071}, "spin_in_its_sphere_in_HSE06": {"s": 0.004, "p": 0.043}, "isotropic_a_MHz": {"HSE06": -35.1, "DD-PBE0": -35.7, "r²SCAN": -38.8, "PBEsol": -32.9}, "core's_part_of_a_in_HSE06_MHz": 7.39, "axial_b_MHz": {"HSE06": -10.3, "DD-PBE0": -10.0, "r²SCAN": -11.2, "PBEsol": -11.6}, "principal_values_in_HSE06_MHz": [-55.8, -25.1, -24.4], "axis_of_b_in_HSE06": "0.05 0.95 0.32", "quadrupole_coupling_eQVzz/h_MHz": {"HSE06": 1.43, "DD-PBE0": 1.38, "r²SCAN": 1.4, "PBEsol": 1.58}, "η_in_HSE06": 0.32}, {"nucleus": "¹⁷O", "count": 1, "place_Å": "0.47 -1.68 1.04", "from_the_nearest_atom_with_the_most_spin_Å": 2.03, "neighbours": "3 Al at 1.82 to 1.93 Å and 1 Rh at 2.03 Å", "spin_on_each_atom": {"HSE06": 0.05, "DD-PBE0": 0.048, "r²SCAN": 0.056, "PBEsol": 0.059}, "spin_in_its_sphere_in_HSE06": {"s": 0.004, "p": 0.039}, "isotropic_a_MHz": {"HSE06": -31.0, "DD-PBE0": -32.1, "r²SCAN": -33.6, "PBEsol": -26.2}, "core's_part_of_a_in_HSE06_MHz": 6.78, "axial_b_MHz": {"HSE06": -9.82, "DD-PBE0": -9.53, "r²SCAN": -11.0, "PBEsol": -10.7}, "principal_values_in_HSE06_MHz": [-50.7, -21.7, -20.8], "axis_of_b_in_HSE06": "-0.14 0.95 -0.26", "quadrupole_coupling_eQVzz/h_MHz": {"HSE06": -2.75, "DD-PBE0": -2.7, "r²SCAN": -2.72, "PBEsol": -2.94}, "η_in_HSE06": 0.36}, {"nucleus": "²⁷Al", "count": 1, "place_Å": "2.04 -1.30 0.14", "from_the_nearest_atom_with_the_most_spin_Å": 2.42, "neighbours": "5 O at 1.80 to 1.98 Å", "spin_on_each_atom": {"HSE06": -0.01, "DD-PBE0": -0.01, "r²SCAN": -0.013, "PBEsol": -0.007}, "spin_in_its_sphere_in_HSE06": {"s": -0.002, "p": -0.003, "d": -0.001}, "isotropic_a_MHz": {"HSE06": -20.5, "DD-PBE0": -21.0, "r²SCAN": -25.5, "PBEsol": -17.2}, "axial_b_MHz": {"HSE06": 0.53, "DD-PBE0": 0.52, "r²SCAN": 0.57, "PBEsol": 0.57}, "principal_values_in_HSE06_MHz": [-21.5, -20.5, -19.4], "quadrupole_coupling_eQVzz/h_MHz": {"HSE06": 5.29, "DD-PBE0": 5.3, "r²SCAN": 5.23, "PBEsol": 5.26}, "η_in_HSE06": 0.49}, {"nucleus": "²⁷Al", "count": 1, "place_Å": "-2.82 -1.22 -2.55", "from_the_nearest_atom_with_the_most_spin_Å": 3.99, "neighbours": "6 O at 1.85 to 1.97 Å", "spin_on_each_atom": {"HSE06": 0.005, "DD-PBE0": 0.005, "r²SCAN": 0.005, "PBEsol": 0.006}, "spin_in_its_sphere_in_HSE06": {"s": 0.002, "p": 0.002, "d": 0.001}, "isotropic_a_MHz": {"HSE06": 15.2, "DD-PBE0": 14.1, "r²SCAN": 16.7, "PBEsol": 21.1}, "axial_b_MHz": {"HSE06": 1.32, "DD-PBE0": 1.27, "r²SCAN": 1.37, "PBEsol": 1.54}, "principal_values_in_HSE06_MHz": [17.9, 14.0, 13.8], "axis_of_b_in_HSE06": "0.74 -0.06 0.67", "quadrupole_coupling_eQVzz/h_MHz": {"HSE06": 1.81, "DD-PBE0": 1.84, "r²SCAN": 1.71, "PBEsol": 1.69}, "η_in_HSE06": 0.82}], "agreement_between_methods": {"about": "Each is against HSE06. The overlap is 1 − Σ|s − s′|/Σ(|s| + |s′|) over all atoms, and is 1 where their spins are the same. The counts and the mean are over the shells above that have a principal value of 5 MHz or more in HSE06, and the mean is of the changes' sizes, in the principal value whose axis lies nearest to that of HSE06's largest.", "DD-PBE0": {"overlap_of_the_atoms'_spins": 0.99, "shells_with_the_same_sign_of_a": "8 of 8", "same_strongest_shell": true, "mean_change_in_the_largest_principal_value_percent": 3}, "r²SCAN": {"overlap_of_the_atoms'_spins": 0.98, "shells_with_the_same_sign_of_a": "8 of 8", "same_strongest_shell": true, "mean_change_in_the_largest_principal_value_percent": 12}, "PBEsol": {"overlap_of_the_atoms'_spins": 0.94, "shells_with_the_same_sign_of_a": "8 of 8", "same_strongest_shell": true, "mean_change_in_the_largest_principal_value_percent": 15}}, "host_crystal": {"space_group": "R-3c", "primitive_cell_Å": ["-4.7596 0.0000 0.0000", "2.3798 -4.1219 0.0000", "-2.3798 1.3740 4.3321"], "supercell_matrix": [[-2, -3, -1], [0, 2, -1], [3, 0, -1]], "nearest_image_Å": 12.7}, "run_times": ["a rough start in PBEsol or PBEsol+U, an HSE06 relaxation, and the couplings in HSE06 and then in the three other methods, in VASP (191 atoms): 5,424 s on 16 vCPUs (AMD EPYC)."]}